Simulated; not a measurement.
{"formula": "Mn11Ge8", "space_group": "Pnma", "property": "magnetic ground state among collinear orders", "method": {"name": "r²SCAN", "program": "dft", "known_error": "On metals of V to Ni other than oxides and halides in our tests, it told rightly whether a magnet has a net moment or is an antiferromagnet in 82 of 96, made strong magnets' net moments 14% too large on average, and gave moments to 13 of 22 that have no magnetic order. Its competing phases and elements may have used any of our builds. Put on one zero, their energies agreed within 0.13 meV per atom in nine of ten, but about one magnetic run in fifty ended in another state."}, "notes": ["The moments are spins alone, and a site's is that within a sphere whose radius is about 0.4 of its atom's shortest bond.", "A label such as Mn1 counts that element's sites, in the structure's order.", "Moments that are too large can reverse the polarisation's sign, as they do in iron.", "In our tests r²SCAN made most magnetic metals' net moments too large, a few by over half. A weak moment can be several times too large, and even a large one may not be real.", "r²SCAN's large moments on Mn made several metals' volumes over 5% too large in our tests."], "caution": "Some of these results are doubtful; see the notes after them.", "values": {"magnetic_order": "ferromagnetic", "kind_of_order_is_decided_in_this_method": true, "net_moment_μB_per_formula_unit": 32.62, "magnetisation_T": 1.42, "site_moments_μB": {"Mn1": 3.33, "Mn2": 3.37, "Mn3": 3.04, "Mn4": 3.58, "Mn5": 2.88, "Mn6": 3.36, "Mn7": 3.4, "Mn8": 2.86, "Mn9": 2.86, "Ge1": -0.17, "Ge2": -0.16, "Ge3": -0.21, "Ge4": -0.17, "Ge5": -0.21, "Ge6": -0.18, "Ge7": -0.16}, "spin_polarisation_at_fermi_level_percent": -11, "list_of_orders": [{"order": "parallel spins", "energy_meV_per_magnetic_atom": 0}, {"order": "spins opposed in none of the Mn9–Mn9 pairs at 2.50 Å, all of the Mn1–Mn6 pairs at 2.65 Å, all of the Mn3–Mn5 pairs at 2.76 Å, all of the Mn3–Mn9 pairs at 2.92 Å and none of the Mn7–Mn9 pairs at 2.98 Å", "energy_meV_per_magnetic_atom": 29}, {"order": "spins opposed in none of the Mn9–Mn9 pairs at 2.50 Å, none of the Mn1–Mn6 pairs at 2.65 Å, all of the Mn3–Mn5 pairs at 2.76 Å, all of the Mn3–Mn9 pairs at 2.92 Å and none of the Mn7–Mn9 pairs at 2.98 Å", "energy_meV_per_magnetic_atom": 29}, {"order": "spins opposed in all of the Mn9–Mn9 pairs at 2.50 Å, none of the Mn1–Mn6 pairs at 2.65 Å, none of the Mn3–Mn5 pairs at 2.76 Å, half of the Mn3–Mn9 pairs at 2.92 Å and half of the Mn7–Mn9 pairs at 2.98 Å", "energy_meV_per_magnetic_atom": 153}]}, "measured": ["Measured: saturation moment per atom 0.029 μB (Mn11Cr8 type, ferromagnetic state above 150 K)."], "structure": {"cell": {"a": 13.231, "b": 5.074, "c": 15.958}, "sites": [["Mn", "4c", 0.044, 0.25, 0.0974], ["Mn", "4c", 0.1312, 0.25, 0.5419], ["Mn", "4c", 0.1896, 0.25, 0.2483], ["Mn", "4c", 0.2506, 0.25, 0.9708], ["Mn", "4c", 0.3639, 0.25, 0.1532], ["Mn", "4c", 0.3748, 0.25, 0.4914], ["Mn", "4c", 0.4331, 0.25, 0.6975], ["Mn", "8d", 0.0595, 0.0016, 0.3793], ["Mn", "8d", 0.1342, 0.5036, 0.8263], ["Ge", "4c", 0.0057, 0.25, 0.2473], ["Ge", "4c", 0.0492, 0.25, 0.9382], ["Ge", "4c", 0.0833, 0.25, 0.6953], ["Ge", "4c", 0.2244, 0.25, 0.403], ["Ge", "4c", 0.2967, 0.25, 0.8075], ["Ge", "4c", 0.4436, 0.25, 0.0155], ["Ge", "8d", 0.2117, 0.5049, 0.1131]], "relaxed_in": "r²SCAN", "starting_structure": "a calculated one from the Materials Project"}, "ground_state": {"method": "r²SCAN", "program": "dft", "energy_above_hull_meV_per_atom": 27}, "notes_on_the_results": {"notes": ["By their coarse meshes of k-points, the list's energies can be several meV off.", "The polarisation is averaged over about 0.1 eV, and is negative since it favours the minority spin.", "This is the lowest state found from 34 collinear starts. The list's distances and energies, per Mn, are from rougher runs with fewer k-points, on the structure relaxed from parallel spins. With the two compared states relaxed and with the full k-points, the best other state lies 17.4 meV per Mn higher. The list leaves out further states, from +33 up.", "The best other state, which lay at +29 meV per Mn in the rougher runs, has relaxed into a structure that differs from the ground state's by a strain of up to 1.4% and shifts of up to 0.12 Å. A start with parallel spins that is relaxed from there reaches no clearly lower form."]}}